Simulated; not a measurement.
{"formula": "Bi", "space_group": "R-3m", "property": "relaxed structure and ground state", "method": {"name": "RPBE", "program": "dft", "in_general": "The crystal is relaxed with density functional theory in a plane-wave PAW code, using RPBE, a GGA functional, with spin. DFT starts from a learned potential's guess (PET-MAD or PET-OMat) where that lies near the starting structure, and from the starting structure too where the guess goes far. A few collinear magnetic orders are tried wherever a moment survives, and the relaxation keeps the starting symmetry unless such an order lowers it. All this is at 0 K, for perfectly ordered crystals, without zero-point energy, spin–orbit coupling, a Hubbard U or long-range dispersion forces."}, "values": {"volume_Å3_per_atom": 39.16, "density_g_per_cm3": 8.86, "formation_energy_eV_per_atom": 0.0, "band_gap_eV": 0.0, "magnetic_order": "none"}, "structure": {"cell": {"a": 4.598, "c": 12.833}, "sites": [["Bi", "6c", 0, 0, 0.2302]], "relaxed_in": "RPBE", "starting_structure": "a measured one from the Crystallography Open Database", "before_relaxation": {"space_group": "R-3m", "cell": {"a": 4.546, "c": 11.862}, "sites": [["Bi", "6c", 0, 0, 0.2339]]}}, "measured": ["Measured at 298 K: a = 4.546 Å and c = 11.862 Å (Schiferl and Barrett, Journal of Applied Crystallography, 1969; COD 9009658). The relaxed volume is 10.7% larger. In the measured cell, the relaxed fractional coordinates put every atom within 0.05 Å of its measured place."], "notes_on_the_results": {"notes": ["Relaxed Bi: space group R-3m, 2 atoms in the primitive cell, 39.16 Å³ per atom, 8.86 g/cm³", "Neighbours: Bi has 3 Bi at 3.12 Å [trigonal pyramid].", "The strongest bonds, judged by their lengths, form layers, and the shortest contact between those is Bi–Bi at 3.75 Å.", "Formation energy: 0.000 eV per atom, from rhombohedral Bi (space group R-3m).", "Magnetism: no moments survive from a start with parallel spins.", "Band gap (RPBE): none, as the valence and conduction bands overlap, by at least 0.36 eV. The density of states at the Fermi level, averaged over about 0.1 eV, is 0.13 per eV per atom."]}, "run_times": {"this_calculation": ["RPBE single point (2 atoms, 5×5×5 k-mesh, spin-polarised): 3 s on 4 vCPUs (Intel Xeon).", "RPBE relaxation, 2 runs (2 atoms): 22 s (11×11×11 k-mesh, 11 steps) and 29 s (15×15×15 k-mesh, 6 steps) on 4 vCPUs (AMD EPYC).", "RPBE single point with band energies, 4 runs (2 atoms, 675 k-points): from 2 s (bands at 30 k-points) to 9 s (bands at 1,026 k-points) on 4 vCPUs (AMD EPYC), summing to 19 s.", "Together these used 4.9 vCPU-minutes."]}}